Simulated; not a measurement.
{"formula": "Ti7Al", "space_group": "Fm-3m", "property": "plasma frequency and Fermi velocity", "method": {"name": "r²SCAN", "program": "The DFT code and BoltzTraP2 26.3.1", "known_error": "In our tests on 28 metals, its plasma frequencies missed the measured ones by 13% in the median and were mostly too high, most of all in the magnets Fe and FeSn, at 1.7 and 2.6 times the measured."}, "notes": ["BoltzTraP2 interpolated the bands from 417 irreducible k-points. The sums over the Fermi surface are at 300 K, without spin–orbit coupling, averaged over magnetic domains. The plasma frequency is Drude's, unscreened. All electrons are taken to have one mean free path λ, which isn't calculated. Correlations that make electrons heavier are left out.", "These are the figures of the magnetic order that is given, and can change much with that order."], "caution": "The crystal's structure or ground state is in some doubt; see the notes after the results.", "structure": {"cell": {"a": 8.18}, "sites": [["Ti", "4a", 0, 0, 0], ["Ti", "24d", 0, 0.25, 0.25], ["Al", "4b", 0.5, 0.5, 0.5]], "relaxed_in": "r²SCAN", "starting_structure": "a calculated one from the Alexandria database"}, "values": {"plasma_frequency_eV": 3.19, "rms_fermi_velocity_1e5_m_per_s": 2.45, "resistivity_times_mean_free_path_1e-16_ohm_m2": 12.9, "spin_polarisation_of_current_percent": 13}, "ground_state": {"method": "r²SCAN", "program": "dft", "energy_above_hull_meV_per_atom": 89, "magnetic_order": "ferrimagnetic", "kind_of_order_is_decided_in_this_method": false}, "notes_on_the_results": {"notes": ["The mean plasma frequency is 2.39 eV for the majority spin and 2.11 eV for the minority spin, which add in squares. In these sums the two spins have 0.56 and 0.54 states per eV and atom, with root-mean-square velocities of 2.58 and 2.31 × 10⁵ m/s. With one relaxation time, the current's spin polarisation is 13%, in favour of the majority spin.", "The remaining notes are on the crystal's structure and ground state.", "The magnetic order is undecided, since the lowest states are too close to rank with confidence. DFT often gives a metal weak moments that the real one lacks, so this one's may not be real."]}, "run_times": {"this_property": ["r²SCAN single point with band energies, 5 runs (8 atoms, 9×9×9 k-mesh, spin-polarised): from 6 s (bands at 65 k-points) to 32 s (bands at 320 k-points) on 16 vCPUs, summing to 89 s.", "BoltzTraP2, band interpolation and Boltzmann transport, 3 runs (8 atoms, 16 bands): from 6 s (65 irreducible k-points) to 7 s (417 irreducible k-points) on 4 vCPUs (Intel Xeon), summing to 19 s.", "Together these used 25 vCPU-minutes."]}}